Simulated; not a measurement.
{"formula": "PtAg2Zn3", "space_group": "Cmmm", "property": "Bader charges", "method": {"name": "r²SCAN, with Bader's analysis of the density", "program": "our DFT code", "known_error": "In our tests on over 100 crystals, our DFT code's and VASP's mean charges of an element differed by 0.01 e in the median, and by about 0.3 e at most, in perchlorates, where our DFT code's match a calculation with all the electrons."}, "notes": ["Sites are numbered by element in the order of the structure's list, and are given only where an element's atoms differ by 0.05 e or more.", "A Bader charge is not an oxidation state: in a salt it's usually smaller, and in an alloy it also counts how the atoms share the space.", "Our own script averages the atoms' charges, and gives any maximum of the density on a bond between two like atoms of a non-metal or metalloid to those atoms.", "Electrons between the atoms, as in an electride, count as an atom's unless the density has a maximum there.", "The values leave out spin–orbit coupling."], "caution": "The crystal's structure or ground state is in some doubt; see the notes after the results.", "values": {"mean_charges_e": {"Pt": -0.95, "Ag": -0.21, "Zn": 0.45}, "charges_of_unlike_sites_e": {"Ag1": -0.1, "Ag2": -0.29, "Ag3": -0.22}, "mean_basin_volumes_Å3": {"Pt": 19.9, "Ag": 17.4, "Zn": 12.0}}, "structure": {"cell": {"a": 4.393, "b": 13.332, "c": 6.198}, "sites": [["Pt", "4i", 0, 0.3444, 0], ["Ag", "2a", 0, 0, 0], ["Ag", "2d", 0, 0, 0.5], ["Ag", "4j", 0, 0.3354, 0.5], ["Zn", "4l", 0, 0.5, 0.2492], ["Zn", "8n", 0, 0.1753, 0.2316]], "relaxed_in": "r²SCAN", "starting_structure": "a calculated one from the Alexandria database"}, "ground_state": {"method": "r²SCAN", "program": "our DFT code", "energy_above_hull_meV_per_atom": 63, "magnetic_order": "none"}, "notes_on_the_results": {"notes": ["The remaining notes are on the crystal's structure and ground state.", "The crystal's relaxation moved far from the starting structure."]}, "run_times": {"this_property": ["Our DFT code, r²SCAN single point with Bader charges (12 atoms, 480 k-points): 1.7 min on 4 vCPUs (Intel Xeon)."]}}